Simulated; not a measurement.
{"formula": "CaRhIrAl2", "space_group": "P4/nmm", "property": "relaxed structure and formation energy", "method": {"name": "r²SCAN", "program": "our DFT code", "known_error": "On alloys and other crystals with few anions or none in our tests, it missed measured formation enthalpies by 0.05 eV per atom and volumes by 1.5% on average. Its competing phases and elements may have used any of our builds. Put on one zero, their energies agreed within 0.13 meV per atom in nine of ten, but about one magnetic run in fifty ended in another state."}, "notes": ["A learned potential took the relaxation's first steps, and DFT finished it. No distortion of lower symmetry was looked for, except any that an order of spins or orbitals brings, so the crystal may be unstable against one.", "The values with spin–orbit coupling rest on a further run, with no atom moved. All the others leave it out. In our tests on six compounds, our DFT code and VASP differed by 0.01 eV per atom on average in the coupling's effect on the formation energy.", "The hull is built from a list of measured and predicted phases of these elements, in the same method. Most of those were relaxed by a learned potential and then loosely by DFT, which in a few left the potential's cell as it was.", "In our tests the cohesive energies of 22 transition metals missed by 0.4 eV per atom on average, and a compound carries its elements' errors in proportion.", "The states at the Fermi level are averaged over about 0.1 eV.", "A label such as Al1 counts that element's sites, in the structure's order.", "The formation energy is relative to fcc Ca, fcc Rh, fcc Ir and fcc Al.", "Our list of phases has no other structure of this formula, so none was compared."], "values": {"formation_energy_eV_per_atom": -0.857, "energy_above_hull_meV_per_atom": 61, "cohesive_energy_eV_per_atom": 5.22, "band_gap_eV": 0.0, "states_at_fermi_level_per_eV_per_atom": 0.34, "unenhanced_sommerfeld_coefficient_mJ_per_K2_per_mol_of_atoms": 0.81, "density_g_per_cm3": 7.18, "volume_Å3_per_atom": 17.99, "magnetic_order": "none", "formation_energy_with_spin_orbit_eV_per_atom": -0.84, "band_gap_with_spin_orbit_eV": 0.0, "states_at_fermi_level_with_spin_orbit_per_eV_per_atom": 0.34, "dimensions_of_bonding": 3, "is_polar": false, "nearest_neighbours_Å": {"Rh–Al": 2.43, "Ir–Al": 2.49, "Ca–Rh": 3.2}, "neighbours": {"Ca": "4 Rh at 3.20 Å, 8 Al (4 at 3.23 and 4 at 3.36 Å) and 4 Ir at 3.26 Å", "Rh": "4 Al at 2.43 Å, 4 Rh at 3.00 Å and 4 Ca at 3.20 Å [distorted cuboctahedron]", "Ir": "5 Al (1 at 2.49 and 4 at 2.50 Å) and 4 Ca at 3.26 Å", "Al1": "4 Ir at 2.50 Å, 4 Al at 3.00 Å and 4 Ca at 3.36 Å [distorted cuboctahedron]", "Al2": "4 Rh at 2.43 Å, 1 Ir at 2.49 Å and 4 Ca at 3.23 Å"}, "shortest_distances_of_other_pairs_Å": {"Ir–Ir": 3.99}, "lowest_mixture_of_other_formulas": [{"formula": "CaIrAl", "space_group": "P4/nmm", "share_of_atoms": 0.6, "formation_energy_eV_per_atom": -0.751, "structure_is_from": "our own calculations"}, {"formula": "RhAl", "space_group": "Pm-3m", "share_of_atoms": 0.4, "formation_energy_eV_per_atom": -1.167, "structure_is_from": "the Materials Project"}], "energy_above_that_mixture_meV_per_atom": 61}, "structure": {"origin_choice": 2, "cell": {"a": 4.243, "c": 9.991}, "sites": [["Ca", "2c", 0.25, 0.25, 0.2397], ["Rh", "2a", 0.75, 0.25, 0], ["Ir", "2c", 0.25, 0.25, 0.6319], ["Al", "2b", 0.75, 0.25, 0.5], ["Al", "2c", 0.25, 0.25, 0.8807]], "relaxed_in": "r²SCAN", "before_relaxation": {"source": "a calculated one from the Open Quantum Materials Database", "space_group": "P4/nmm", "origin_choice": 2, "cell": {"a": 4.278, "c": 10.056}, "sites": [["Ca", "2c", 0.25, 0.25, 0.2398], ["Rh", "2a", 0.75, 0.25, 0], ["Ir", "2c", 0.25, 0.25, 0.6319], ["Al", "2b", 0.75, 0.25, 0.5], ["Al", "2c", 0.25, 0.25, 0.88]]}}, "notes_on_the_results": {"notes": ["No lower state came from starting with parallel or opposed spins."]}, "run_times": {"relaxation_and_ground_state": ["The learned potential PET-MAD, first guess at the structure, which DFT may not use (10 atoms): 12 s on 4 vCPUs (AMD EPYC).", "Our DFT code, r²SCAN single point, 8 runs (10 atoms): from 9 s (196 k-points, light settings) to 19 s (196 k-points, spin-polarised, light settings) on 4 vCPUs (AMD EPYC), summing to 2.0 min.", "Our DFT code, r²SCAN single point, 4 runs (20 atoms, spin-polarised, light settings): from 12 s (98 k-points) to 24 s (108 k-points) on 16 vCPUs, summing to 70 s.", "Our DFT code, r²SCAN relaxation (10 atoms, 216 k-points, 5 steps): 14 s on 4 vCPUs (AMD EPYC).", "Our DFT code, r²SCAN relaxation (10 atoms, 486 k-points, 4 steps): 9 s on 16 vCPUs (AMD EPYC).", "Our DFT code, r²SCAN single point with band energies (10 atoms, 256 k-points, bands at 126 k-points): 7 s on 16 vCPUs (AMD EPYC).", "Our DFT code, r²SCAN single point with density of states (10 atoms, 147 k-points, 1,176-point k-mesh for the density of states): 14 s on 4 vCPUs (AMD EPYC).", "Our DFT code, r²SCAN+SOC single point with density of states (10 atoms, 147 k-points, 1,176-point k-mesh for the density of states): 26 s on 16 vCPUs (AMD EPYC).", "Together these used 40 vCPU-minutes."]}}